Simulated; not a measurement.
{"formula": "K2Mn(SO4)2·2H2O", "space_group": "P-1", "property": "relaxed structure and ground state", "method": {"name": "r²SCAN0", "program": "dft", "in_general": "The crystal is relaxed with density functional theory in a plane-wave PAW code, using r²SCAN0, a hybrid of r²SCAN with a quarter of exact exchange, with spin. DFT starts from a learned potential's guess (PET-MAD or PET-OMat) where that lies near the starting structure, and from the starting structure too where the guess goes far. A few collinear magnetic orders are tried wherever a moment survives, and the relaxation keeps the starting symmetry unless such an order lowers it. All this is at 0 K, for perfectly ordered crystals, without zero-point energy, spin–orbit coupling, a Hubbard U or long-range dispersion forces. Here r²SCAN relaxes each crystal first and searches its magnetic orders. r²SCAN0 then relaxes it again on a coarser k-mesh, and its energy is corrected to the usual mesh by the change that r²SCAN shows between the two. In HSE06, where we tested it, that leaves an error of about 2 meV per atom in an insulator, and up to 20 in a metal. Where both functionals give a crystal no moments and a gap of over 0.15 eV, and r²SCAN shows that the coarser mesh displaces its structure, that is corrected in the same way."}, "structure": {"cell": {"a": 6.519, "b": 7.301, "c": 10.644, "alpha": 72.78, "beta": 74.07, "gamma": 69.63}, "sites": [["K", "2i", 0.2084, 0.2495, 0.0995], ["K", "2i", 0.2653, 0.7343, 0.4291], ["Mn", "2i", 0.2467, 0.0313, 0.7498], ["H", "2i", 0.16, 0.4312, 0.7148], ["H", "2i", 0.2658, 0.6551, 0.8608], ["H", "2i", 0.3703, 0.6759, 0.7083], ["H", "2i", 0.362, 0.3359, 0.7919], ["S", "2i", 0.2568, 0.7752, 0.0748], ["S", "2i", 0.2667, 0.2278, 0.4143], ["O", "2i", 0.0729, 0.3675, 0.3609], ["O", "2i", 0.1109, 0.8761, 0.183], ["O", "2i", 0.1456, 0.6582, 0.042], ["O", "2i", 0.1911, 0.1081, 0.5467], ["O", "2i", 0.2376, 0.7268, 0.7721], ["O", "2i", 0.2898, 0.3179, 0.7295], ["O", "2i", 0.3083, 0.931, 0.9558], ["O", "2i", 0.3929, 0.0885, 0.324], ["O", "2i", 0.4124, 0.3335, 0.4257], ["O", "2i", 0.4648, 0.6474, 0.1187]], "relaxed_in": "r²SCAN0", "starting_structure": "a measured one from the Crystallography Open Database", "before_relaxation": {"space_group": "P-1", "cell": {"a": 6.574, "b": 7.332, "c": 10.7, "alpha": 72.89, "beta": 73.91, "gamma": 69.77}, "sites": [["K", "2i", 0.2094, 0.2512, 0.0997], ["K", "2i", 0.265, 0.734, 0.4267], ["Mn", "2i", 0.2475, 0.0274, 0.7495], ["H", "2i", 0.181, 0.409, 0.7205], ["H", "2i", 0.271, 0.668, 0.841], ["H", "2i", 0.335, 0.685, 0.718], ["H", "2i", 0.337, 0.327, 0.7836], ["S", "2i", 0.254, 0.7761, 0.0755], ["S", "2i", 0.2665, 0.2269, 0.4162], ["O", "2i", 0.0743, 0.3671, 0.363], ["O", "2i", 0.1087, 0.8808, 0.1824], ["O", "2i", 0.1417, 0.6583, 0.0441], ["O", "2i", 0.1894, 0.1053, 0.5476], ["O", "2i", 0.238, 0.7229, 0.7717], ["O", "2i", 0.2877, 0.3141, 0.7306], ["O", "2i", 0.3091, 0.9291, 0.9554], ["O", "2i", 0.3931, 0.089, 0.3244], ["O", "2i", 0.412, 0.3316, 0.4296], ["O", "2i", 0.4595, 0.6484, 0.1208]]}}, "values": {"volume_Å3_per_atom": 11.72, "density_g_per_cm3": 2.69, "formation_energy_eV_per_atom": -1.708, "band_gap_eV": 7.17, "least_direct_gap_eV": 7.34, "magnetic_order": "antiferromagnetic", "net_spin_moment_μB_per_formula_unit": 0.0, "largest_atomic_spin_moment_μB": 4.32}, "measured": ["Measured at an unlisted temperature: a = 6.574 Å, b = 7.332 Å, c = 10.700 Å, α = 72.89°, β = 73.91° and γ = 69.77° (Zeitschrift für Kristallographie 217, 242, 2002; COD 8103745). The relaxed volume is 1.8% smaller. In the measured cell, the relaxed fractional coordinates put every atom but H within 0.04 Å of its measured place, and every H within 0.25 Å. A measured place of H is often rough, above all where it was found with X-rays, which hardly see H and put it too near the atom that it is bonded to."], "notes_on_the_results": {"notes": ["Relaxed K₂Mn(SO₄)₂·2H₂O: space group P-1, 38 atoms in the primitive cell, 11.72 Å³ per atom, 2.69 g/cm³", "Neighbours: K1 has 9 O at 2.73 to 2.97 Å. K2 has 8 O at 2.75 to 3.17 Å [1 more O at 3.36 Å]. Mn has 6 O at 2.15 to 2.21 Å [MnO₆ octahedron, angles 85 to 95°]. H1 and H2 have 1 O at 0.97 Å, and face 1 O at 1.88 Å (O–H···O 141 to 164°). H3 and H4 have 1 O at 0.97 to 0.98 Å, and face 1 O at 1.71 to 1.72 Å (O–H···O 162 to 169°). S1 and S2 have 4 O at 1.45 to 1.48 Å. O1, O3 and O9 have 1 S at 1.45 to 1.46 Å and 2 K at 2.75 to 2.97 Å. O2, O7 and O8 have 1 S at 1.48 Å, 1 Mn at 2.16 to 2.21 Å (S–O–Mn 132 to 136°) and 2 K at 2.73 to 2.95 Å. O4 has 1 S at 1.48 Å, 1 Mn at 2.17 Å (S–O–Mn 139°) and 2 K at 2.76 and 3.17 Å. O5 and O6 have 2 H at 0.97 to 0.98 Å (107 to 110° apart), 1 Mn at 2.15 to 2.19 Å and 1 K at 2.82 to 2.89 Å. O10 has 1 S at 1.46 Å and 1 K at 2.80 Å. The shortest K–S distance is 3.36 Å, K–Mn 3.90 Å and K–K 3.94 Å.", "DFT ends in this structure both from the starting structure and from a learned potential's guess. Those two relaxations were in r²SCAN, from whose result r²SCAN0 went on.", "Formation energy: −1.708 eV per atom, from bcc K (space group Im-3m), antiferromagnetic δ-Mn (space group Im-3m, not its usual form), H₂ molecules, orthorhombic S₈ (space group Fddd) and O₂ molecules.", "Magnetism: antiferromagnetic, with no net moment. Spins are opposed in all of the Mn–Mn pairs at 5.39 Å and in all at 5.49 Å. The spins form alternating (001) layers, 5.0 Å apart. The moments within atomic spheres, whose radii are about 0.4 of each atom's shortest bond and so grow with it, are Mn ±4.32 μB. r²SCAN searched the magnetic orders from 16 collinear starts, and its best with opposed spins was then relaxed in r²SCAN0, as were parallel spins. In r²SCAN0 it lies 1.6 meV per Mn below them. In r²SCAN itself, the best order with opposed spins lies 3.3 meV per Mn below parallel spins.", "r²SCAN had relaxed the crystal to 11.82 Å³ per atom.", "Band gap (r²SCAN0): 7.17 eV, indirect, from the zone-boundary point k = (0.5, 0.5, 0) to Γ. The least direct gap is 7.34 eV, at Γ. On this structure r²SCAN's gap is 3.98 eV, and direct, at the zone-boundary point k = (0.5, 0.5, 0). Here k is in the reciprocal axes of the conventional cell."]}, "run_times": {"this_calculation": ["The learned potential PET-OMat, first guess at the structure, which DFT may not use (38 atoms): 15 s on 4 vCPUs (Intel Xeon).", "r²SCAN single point, 30 runs (spin-polarised): from 6 s (38 atoms, 18 k-points, light settings) to 49 s (38 atoms, 90 k-points) on 16 vCPUs, summing to 8.3 min.", "r²SCAN relaxation, 2 runs (38 atoms, 18 k-points, spin-polarised, 7 steps): 20 to 22 s each on 16 vCPUs (AMD EPYC).", "r²SCAN0 single point, 2 runs (38 atoms, 12 k-points, spin-polarised): 46 s to 2.2 min each on 16 vCPUs.", "PBEsol+U single point, 2 runs (38 atoms, 8 k-points, spin-polarised): 30 to 38 s each on 4 vCPUs (Intel Xeon).", "r²SCAN0 single point, 2 runs (38 atoms, 12 k-points, spin-polarised): 5.6 to 6.9 min each on 16 vCPUs (AMD EPYC).", "r²SCAN0 relaxation, 2 runs (38 atoms, 12 k-points, spin-polarised): 2.9 min (6 steps) and 3.7 min (7 steps) on 16 vCPUs (AMD EPYC).", "r²SCAN single point with band energies, 2 runs (38 atoms, 90 k-points, spin-polarised): 91 s (bands at 47 k-points) and 2.1 min (bands at 115 k-points) on 16 vCPUs (AMD EPYC).", "r²SCAN0 single point with band energies (38 atoms, 18 k-points, bands at 2 k-points, spin-polarised): 2.0 min on 16 vCPUs (AMD EPYC).", "Together these used 9.9 vCPU-hours."]}}